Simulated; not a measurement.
{"formula": "CsSmSiS4", "space_group": "P2_12_12_1", "property": "point defect", "of": {"defect": "Sm vacancy"}, "method": {"name": "HSE06 supercell at one k-point, with the atoms held where r²SCAN+rVV10 left them after a search in PBEsol, and corrected for its size", "program": "VASP 6.6.1, with our DFT code for the band gap and the permittivities, and pydefect 0.10.1 for the correction"}, "notes": ["Charges from +3 to −3 were calculated, in a supercell of 112 atoms whose images lie 13.4 Å apart. There, at one mean-value k-point, away from Γ, VASP relaxed 61 defect structures with PBEsol, and then, with r²SCAN+rVV10, the best at each charge that the defect held. A relaxation stops, often at its first step in the second functional, once it is predicted to gain under 4 meV more in the first or 8 meV in the second, and that gain is counted. One that runs out of steps may have up to 50 meV left. The size correction (after Kumagai and Oba) uses a static permittivity of 6.3 to 11.0 by axis.", "The remaining notes are on the crystal's structure and ground state.", "Sm is calculated as trivalent, with its 4f electrons held in the core, so their moment and levels are left out. Its PAW file is pslibrary's, regenerated with an added f projector that was set by agreement with VASP.", "Sm's empty 4f level may really lie below the conduction band, and narrow the gap.", "The gap in r²SCAN+rVV10 is usually too narrow, unless a real 4f level lies inside it."], "caution": "Some of these results are doubtful; see the notes after them.", "structure": {"cell": {"a": 6.378, "b": 6.708, "c": 17.629}, "sites": [["Cs", "4a", -0.0032, 0.0098, 0.0325], ["Sm", "4a", 0.2069, 0.5164, 0.728], ["Si", "4a", 0.2109, 0.0182, 0.3353], ["S", "4a", 0.0517, 0.5147, 0.0933], ["S", "4a", 0.0698, 0.7489, 0.8564], ["S", "4a", 0.1061, 0.246, 0.8482], ["S", "4a", 0.1181, 0.0651, 0.221]], "relaxed_in": "r²SCAN+rVV10", "starting_structure": "a measured one from the Crystallography Open Database"}, "values": {"host_band_gap_eV": 3.82, "stable_charges": [2, 1, -1, -3], "transition_levels": [{"charges": "+2/+1", "above_valence_band_eV": 0.12, "below_conduction_band_eV": 3.7}, {"charges": "+1/-1", "above_valence_band_eV": 1.07, "below_conduction_band_eV": 2.75}, {"charges": "-1/-3", "above_valence_band_eV": 2.28, "below_conduction_band_eV": 1.54}]}, "ground_state": {"method": "r²SCAN+rVV10", "program": "our DFT code", "energy_above_hull_meV_per_atom": 0, "magnetic_order_without_4f_moments": "none"}, "notes_on_the_results": {"notes": ["VASP then ran HSE06 on eight of the defect's structures and on the perfect cell, with the atoms held. Those are the states that were stable in r²SCAN or might become so, and the hybrid hasn't tested any other charge. The valence-band top is the perfect cell's highest level, moved by r²SCAN's step from its k-point to the true top, and the gap of 3.8 eV is HSE06's by our DFT code. The 4f electrons of Sm are held in the core, so any band edge, level or trapping that they would bring is left out.", "As the Fermi level rises through the gap, the defect's charge goes from +2 to +1, then −1, then −3. (+2/+1) lies 0.12 eV above the valence-band top and 3.70 eV below the conduction-band bottom. (+1/−1) lies 1.07 eV above the valence-band top and 2.75 eV below the conduction-band bottom. It takes more than one electron at once (negative U), and there the charge 0 lies 0.26 eV higher. (−1/−3) lies 2.28 eV above the valence-band top and 1.54 eV below the conduction-band bottom. It takes more than one electron at once (negative U), and there the charge −2 lies 0.60 eV higher.", "Counting from the valence-band top, the study from r²SCAN+rVV10's energies, in the same gap, has (+2/+1) at 0.25 eV; (+1/−1) at 1.05 eV; (−1/−3) at 2.17 eV.", "At a charge of −3, its 7 nearest S (at first 2.83 to 3.02 Å away) move by up to 0.6 Å outwards and 0.1 Å inwards, and its 2 nearest Si (at first 3.36 to 3.41 Å away) move about 0.05 Å outwards. At a charge of −1, one S atom nearby moves 1.5 Å, and then has 1 S at 2.09 Å and 1 Si at 2.22 Å, while 2 other S atoms move 0.8 Å. At a charge of +1, one S atom nearby moves 3.4 Å, into the empty site, and then has 2 S at 2.09 to 2.13 Å. At a charge of +2, with one unpaired electron and 58% of the atoms' spin on two S, one S atom nearby moves 3.3 Å, into the empty site, and then has 4 S at 2.29 to 2.45 Å.", "At a charge of −1 or above, the vacancy's holes can bond the anions around it in many ways. So further starting structures brought those anions together, or moved one towards the empty site. The most promising new structures, if any, were also relaxed in r²SCAN+rVV10, and count where it finds them clearly lower. A still lower one isn't ruled out. That near the valence-band top, and at so high a charge, (+2/+1) may not lie in the gap at all, given the error of the correction for the cell's size.", "At a charge of +2 it has in effect become S on Sm's site beside a vacancy of S. No barrier to that change was calculated, so a plain vacancy may persist, with other levels. Only the nearest neighbours are listed, so longer bonds may be left out.", "In the study in r²SCAN, the last hole at a charge of +2 is bound hardly more deeply, if at all, than one that traps itself in the perfect crystal, which gains 0.36 eV with its self-interaction avoided. So it may belong or pass to the host, and that charge may not be stable. HSE06 often makes so wide a gap too narrow, by a few tenths of an eV or, in the widest, by over 2 eV, so levels may lie further from one edge or both than is given, and one just inside the true gap may be missed."], "on_the_method": {"known_error": "This sort of defect wasn't checked systematically, but donors' levels deeper than 0.1 eV were 0.3 eV from measured ones on average, and anion vacancies' 0.5 eV."}}, "run_times": {"this_property": ["Our DFT code, r²SCAN single point, 2 runs (28 atoms): 24 s (12 k-points) and 89 s (60 k-points) on 4 vCPUs (Intel Xeon).", "Our DFT code, r²SCAN single point with band energies, 3 runs (28 atoms): from 26 s (12 k-points, bands at 13 k-points) to 70 s (36 k-points, bands at 4 k-points) on 4 vCPUs, summing to 2.3 min.", "Our DFT code, HSE06 single point with band energies (28 atoms, 8 k-points, bands at 2 k-points): 3.4 min on 32 vCPUs (Intel Xeon).", "Our DFT code, r²SCAN DFPT Γ-point phonons, permittivity and Born charges with their ground state (28 atoms, 12 k-points, 72-point k-mesh for the field's response in a reduced basis): 9.1 min on 16 vCPUs (AMD EPYC).", "pydefect, finite-size charge corrections, 85 runs: 2 to 7 s each on 4 vCPUs, summing to 3.6 min.", "Its runs, timed or not, include those on the perfect crystal, and the semilocal search for the defect's structures."]}}